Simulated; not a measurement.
{"formula": "YbTcO3", "space_group": "R3c", "property": "band gap", "method": {"name": "HSE06, without phonons or spin–orbit coupling", "program": "dft", "known_error": "In our tests HSE06 and r²SCAN disagreed on which magnets are half-metals, as on Co₂MnSi and Co₂FeSi, and we have no test of one spin's gap against measurement."}, "notes": ["HSE06 exaggerates a metal's splitting of the spins, and can make a half-metal of one that really has no such gap, or no moments.", "The calculation keeps the crystal's symmetry, so it could miss a gap that needs orbitals or charges to order, or atoms to pair.", "Spin–orbit coupling, which is left out, can open a gap in a partly filled 4d or 5d shell.", "The remaining notes are on the crystal's structure and ground state.", "r²SCAN binds trivalent Yb too weakly, by about 0.6 eV for each Yb atom beyond its usual error, and divalent YbCl₂ by 0.4, in our tests against measurement. It also puts Yb's filled 4f levels too high, which narrows the gap of a compound of divalent Yb or closes it.", "r²SCAN can give a metal moments that are too large, or that the real one lacks, and can choose the wrong order."], "caution": "The crystal's structure or ground state is in some doubt; see the notes after the results.", "values": {"band_gap_eV": 0.0, "gap_of_one_spin_eV": 3.0}, "structure": {"cell": {"a": 5.527, "c": 13.623}, "sites": [["Yb", "6a", 0, 0, 0], ["Tc", "6a", 0, 0, 0.2205], ["O", "18b", 0.0685, 0.3457, 0.2967]], "relaxed_in": "r²SCAN", "starting_structure": "a calculated one from the Open Quantum Materials Database"}, "ground_state": {"method": "r²SCAN", "program": "dft", "energy_above_hull_meV_per_atom": 104, "band_gap_eV": 0.0, "band_gap_with_spin_orbit_eV": 0.0, "magnetic_order": "ferromagnetic", "kind_of_order_is_decided_in_this_method": false}, "notes_on_the_results": {"notes": ["It is a half-metal in HSE06: the majority spin has a gap of 3.00 eV, with the Fermi level about 1.3 eV above the gap's lower edge.", "In r²SCAN it is a half-metal too.", "The remaining notes are on the crystal's structure and ground state.", "The crystal's relaxation began in space group R-3c with 10 atoms in the primitive cell, and didn't keep that symmetry.", "Another structure of this formula, one built by analogy with a form of CaTcO₃, in space group Pnma, lies 50 meV per atom below the crystal.", "The magnetic order is undecided, since the lowest states are too close to rank with confidence.", "With an open 4f shell on Yb, the crystal may really have a gap: in our tests r²SCAN left none in NaYbS₂, to which HSE06 gave 2.2 eV.", "Spin–orbit coupling takes the ground state's density of states at the Fermi level from 0.33 to 0.43 per eV per atom."]}, "run_times": {"this_property": ["HSE06 single point with band energies, 2 runs (10 atoms, 5×5×5 k-mesh, bands at 10 k-points, spin-polarised): 29 to 33 min each on 16 vCPUs (Intel Xeon).", "PBEsol+U single point, 6 runs (10 atoms, 3×3×3 k-mesh, spin-polarised): 31 to 71 s each on 4 vCPUs (Intel Xeon), summing to 4.1 min.", "PBEsol+U search for the lowest filling of the orbitals (10 atoms, 3×3×3 k-mesh, spin-polarised, light settings): 83 s on 4 vCPUs (Intel Xeon).", "Together these used 17 vCPU-hours."]}}